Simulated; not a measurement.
{"material": "amorphous Si₇₁K₂₉ oxide", "nominal_atomic_percent": {"K": 11.31, "O": 61.01, "Si": 27.68}, "how_its_cells_were_made": "The learned potential PET-MAD-S 1.6 cooled 6 melts of about 100 atoms (starting temperature 3500 to 4400 K) at 77 to 96 K/ps, with its pressure corrected to DFT's, to 45% of their starting temperature, and then to 300 K in a few ps. VASP, in r²SCAN+rVV10 without spin, then relaxed each glass's atoms and volume at 0 K. Springs kept the hot anions from pairing. So fast a quench leaves more disorder than a real glass has, and the composition may really crystallise or unmix.", "cell": "Number 2 of 6. One cell's values scatter about the glass's.", "atoms_in_the_cell": {"K": 10, "O": 59, "Si": 27}, "structure": {"method": "A learned potential's quench, last relaxed in r²SCAN+rVV10 by our DFT code.", "cubic_cell_side_angstrom": 11.828, "positions_angstrom": {"K": [[4.64, 9.06, 7.22], [11.24, 1.63, 7.63], [8.39, 7.28, 2.71], [6.88, 3.5, 2.68], [1.0, 5.2, 6.84], [6.92, 0.96, 5.85], [8.25, 0.58, 1.12], [9.19, 4.4, 6.02], [5.41, 8.38, 0.11], [8.46, 10.66, 9.35]], "O": [[6.79, 4.67, 0.16], [5.23, 2.74, 11.18], [3.91, 8.83, 4.48], [7.14, 6.56, 10.39], [2.45, 9.86, 2.54], [6.04, 3.82, 8.97], [11.29, 1.84, 0.6], [11.7, 9.37, 10.28], [4.53, 5.22, 10.52], [4.69, 2.37, 6.84], [9.87, 8.63, 7.45], [9.87, 10.9, 11.55], [7.58, 2.01, 10.22], [3.05, 3.88, 5.5], [1.94, 5.13, 0.61], [10.19, 2.16, 10.03], [11.71, 0.58, 5.25], [1.88, 10.85, 9.34], [4.39, 0.77, 1.54], [10.59, 6.05, 7.41], [4.18, 11.41, 3.86], [4.29, 2.26, 3.73], [0.32, 3.75, 10.83], [9.1, 2.94, 1.68], [0.73, 8.87, 7.82], [8.06, 6.87, 7.94], [5.52, 6.48, 8.41], [8.74, 2.57, 7.88], [2.89, 1.27, 8.49], [1.95, 10.58, 5.01], [1.75, 1.95, 4.23], [0.1, 10.87, 3.17], [5.9, 8.45, 2.65], [11.31, 9.84, 5.54], [6.47, 0.89, 3.24], [7.42, 5.4, 4.3], [11.44, 4.28, 1.5], [6.08, 7.54, 5.31], [9.89, 7.27, 9.74], [5.51, 4.79, 5.98], [11.66, 6.25, 11.46], [2.54, 4.13, 3.0], [4.82, 6.25, 3.8], [4.66, 11.56, 6.96], [3.13, 0.56, 11.07], [8.69, 4.35, 10.02], [0.42, 9.94, 0.8], [1.76, 0.29, 1.48], [0.77, 1.27, 10.1], [6.55, 8.83, 9.18], [11.63, 3.2, 5.64], [2.61, 2.62, 0.8], [5.43, 1.18, 9.02], [4.43, 4.46, 1.21], [9.09, 6.05, 0.16], [11.18, 2.2, 3.18], [11.23, 10.81, 8.09], [3.76, 4.62, 7.94], [10.23, 8.34, 0.33]], "Si": [[11.18, 9.46, 7.09], [0.55, 10.01, 9.01], [9.67, 7.1, 8.11], [6.06, 5.9, 4.89], [4.29, 3.9, 6.55], [2.92, 3.02, 4.12], [5.17, 7.89, 3.92], [7.96, 5.34, 11.06], [4.91, 0.83, 3.11], [1.17, 10.7, 1.97], [3.0, 1.05, 0.78], [5.24, 4.29, 11.67], [10.65, 2.84, 1.78], [4.97, 5.07, 8.95], [2.19, 0.57, 9.77], [10.93, 9.77, 11.69], [0.39, 4.85, 0.2], [0.39, 10.96, 4.75], [6.86, 7.31, 8.95], [4.37, 1.03, 7.76], [2.86, 4.09, 1.43], [3.17, 10.18, 3.98], [10.24, 6.99, 11.28], [8.81, 2.81, 9.43], [6.07, 2.4, 9.81], [0.15, 2.1, 4.58], [11.54, 2.24, 10.9]]}}, "density": {"method": "The volume that VASP's r²SCAN+rVV10 gave after the learned potential's quench.", "known_error": "It was 4% from the measured density (root mean square) in 45 oxide glasses and dense films.", "g_per_cm3": 2.1}, "thermal_conductivity": {"method": "Calculated by the harmonic theory of Allen and Feldman, in r²SCAN+rVV10 without spin, by our plane-wave PAW DFT code. That relaxed the cell's atoms again at its volume, to 0.003 eV/Å, and found its force constants by perturbation theory, at 500 eV and Γ. They were interpolated to 4×4×4 wavevectors, with the long-ranged forces of the Born charges. A mode's diffusivity sums its couplings to the others by the heat flux, and we gave that sum's delta function a Gaussian's standard deviation of 1.4 meV, which is four spacings of the lower half of the modes. The modes have Bose–Einstein statistics, and the structure is frozen at every temperature. Anharmonicity, the long free paths of sound waves, any electrons' heat and a film's interfaces are left out.", "known_error": "It usually reads low, and it failed its check on films. For about 55 bulk oxide glasses at room temperature, it gave a median 0.8 of the measured value, and 0.65 to 1.1 for eight in ten. About a quarter of those were measured as diffusivities, which we multiplied by our own heat capacities. For 19 oxide and nitride films the median was 0.8 too, but that range was 0.5 to 1.6, and it predicted the changes between one laboratory's films no better than assuming none. In–Zn and In–Ga–Zn oxides read 0.45 to 0.75, and no oxide of Hf or Zr could be checked. Other temperatures are nearly unchecked, and the cold values can be much lower still, as Si₃N₄'s was at 100 K.", "at_300_k_w_per_m_k": 0.579, "along_x_y_and_z_at_300_k_w_per_m_k": [0.566, 0.551, 0.62], "by_temperature_w_per_m_k": {"100 K": 0.315, "150 K": 0.414, "200 K": 0.485, "250 K": 0.538, "300 K": 0.579, "400 K": 0.638, "500 K": 0.676, "600 K": 0.701}}, "dielectric_response": {"method": "Perturbation theory in r²SCAN+rVV10 by our DFT code, on a shifted 2×2×2 mesh, with the ions' part from the harmonic modes at Γ. One soft mode can dominate that part in a cell.", "known_error": "These weren't themselves checked against measurements. In 356 oxide cells both constants were a median 2% above those of a method in VASP, whose static constant erred by about 25% against measured oxides. That one was 1.6 to 1.8 times too high for five of nine films with much La or Zr, and only 0.4 to 0.6 of the four highest measured constants, those of Nb₂O₅, SrTa₂O₆, LaLuO₃ and a bismuth borate.", "electronic_dielectric_constant": 2.07, "static_dielectric_constant": 5.27, "mean_born_charges_e": {"K": 1.15, "O": -1.56, "Si": 2.98}}, "run_times": ["r²SCAN+rVV10 relaxation, perturbation theory with a field and Allen–Feldman sums in our DFT code (96 atoms): 572 s on 16 vCPUs (AMD EPYC)."]}